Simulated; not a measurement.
{"formula": "Co4Al3Si", "space_group": "P4/mmm", "property": "magnetic ground state among collinear orders", "method": {"name": "r²SCAN", "program": "dft", "known_error": "On metals of V to Ni other than oxides and halides in our tests, it told rightly whether a magnet has a net moment or is an antiferromagnet in 82 of 96, made strong magnets' net moments 14% too large on average, and gave moments to 13 of 22 that have no magnetic order. Its competing phases and elements may have used one too. Put on one zero, their energies agreed within 0.13 meV per atom in nine of ten, but about one magnetic run in fifty ended in another state."}, "notes": ["The moments are spins alone, and a site's is that within a sphere whose radius is about 0.4 of its atom's shortest bond.", "A label such as Co1 counts that element's sites, in the structure's order.", "The polarisation is averaged over about 0.1 eV.", "Moments that are too large can reverse the polarisation's sign, as they do in iron.", "r²SCAN puts the magnetic metals Cr, Fe and Co too low in energy beside many of their compounds, so one that has been made can seem unstable, most of all where that element is among its competing phases.", "In our tests r²SCAN made most magnetic metals' net moments too large, a few by over half. A weak moment can be several times too large, and even a large one may not be real."], "caution": "Some of these results are doubtful; see the notes after them.", "values": {"magnetic_order": "ferromagnetic", "kind_of_order_is_decided_in_this_method": true, "net_moment_μB_per_formula_unit": 1.57, "magnetisation_T": 0.21, "site_moments_μB": {"Co1": 0.27, "Co2": 0.73}, "spin_polarisation_at_fermi_level_percent": 54, "list_of_orders": [{"order": "parallel spins", "energy_meV_per_magnetic_atom": 0}, {"order": "spins opposed in none of the Co2–Co2 pairs at 2.60 Å, none of the Co1–Co1 pairs at 2.80 Å, all at 2.88 Å and none of the Co1–Co2 pairs at 2.93 Å", "energy_meV_per_magnetic_atom": 17.0}, {"order": "another order (0.8 μB on only half of the Co)", "energy_meV_per_magnetic_atom": 17.0}, {"order": "spins opposed in all of the Co2–Co2 pairs at 2.60 Å, none of the Co1–Co1 pairs at 2.80 Å, none at 2.88 Å and none of the Co1–Co2 pairs at 2.93 Å", "energy_meV_per_magnetic_atom": 28}]}, "structure": {"cell": {"a": 2.798, "c": 11.334}, "sites": [["Co", "2g", 0, 0, 0.1271], ["Co", "2g", 0, 0, 0.3852], ["Al", "1c", 0.5, 0.5, 0], ["Al", "2h", 0.5, 0.5, 0.2524], ["Si", "1d", 0.5, 0.5, 0.5]], "relaxed_in": "r²SCAN", "starting_structure": "a calculated one from the Alexandria database"}, "ground_state": {"method": "r²SCAN", "program": "dft", "energy_above_hull_meV_per_atom": 13}, "notes_on_the_results": {"notes": ["By their coarse meshes of k-points, the list's energies can be several meV off.", "This is the lowest state found from 26 collinear starts. The list's distances and energies, per magnetic atom, are from rougher runs with fewer k-points, on the structure relaxed from parallel spins. With the two compared states relaxed and with the full k-points, the best other state (spins opposed in none of the Co2–Co2 pairs at 2.60 Å, half of Co1–Co1 at 2.80 Å, none at 2.88 Å and none of Co1–Co2 at 2.93 Å) lies 7.2 meV per magnetic atom higher. The list leaves out further states, from +20 up. The atoms that count as magnetic here are half of the Co."]}}